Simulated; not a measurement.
{"formula": "SrYPd4", "space_group": "F-43m", "property": "electric field gradients and quadrupole couplings", "method": {"name": "r²SCAN", "program": "our DFT code", "known_error": "In our tests on 74 crystals, 83 quadrupole couplings of various elements lay typically 10% from the measured ones, and within 25% four times in five, though small ones can be far off."}, "notes": ["The gradients are for atoms at rest. Vzz is the tensor's principal value of largest size. A coupling is the size of eQVzz/h, for the isotope's tabulated quadrupole moment Q (Stone, IAEA, INDC(NDS)-0833, 2021).", "The gradient at Pd is what is left of large parts that cancel. In our repeats of gradients over 0.3 × 10²¹ V/m² that passed our other checks, our DFT code's and VASP's sizes differed by over a quarter at 3 of 36 sites of Pd and 12 of 55 of Pt."], "values": {"sites": {"Sr": {"Vzz_1e21_V_per_m2": 0.0}, "Y": {"Vzz_1e21_V_per_m2": 0.0}, "Pd": {"Vzz_1e21_V_per_m2": -11.2, "asymmetry": 0.0, "Vzz_axis": "along ⟨111⟩", "isotope": "105Pd", "quadrupole_coupling_size_MHz": 178, "highest_NQR_line_MHz": 53.4}}}, "structure": {"cell": {"a": 7.751}, "sites": [["Sr", "4a", 0, 0, 0], ["Y", "4c", 0.25, 0.25, 0.25], ["Pd", "16e", 0.6246, 0.6246, 0.6246]], "relaxed_in": "r²SCAN", "starting_structure": "a calculated one from the Alexandria database"}, "ground_state": {"method": "r²SCAN", "program": "our DFT code", "energy_above_hull_meV_per_atom": 98, "magnetic_order": "none"}, "notes_on_the_results": {"notes": ["Among the atoms of Pd, Vzz lies along 4 different directions.", "By Löwdin's projections, Pd's d orbitals hold 9.35 electrons, and dxy + dx²−y² − (dxz + dyz)/2 − dz² is +0.03, with z along the axis of Vzz. These counts move charge from anions to cations, so they compare only between sites with like neighbours, and to about 0.03 electron. A positive imbalance makes Vzz more positive, but uneven p orbitals, which aren't counted, often outweigh it."]}, "run_times": {"this_property": ["Our DFT code, r²SCAN single point with electric field gradients, 2 runs (6 atoms): 13 s (12×12×12 k-mesh) and 20 s (15×15×15 k-mesh) on 4 vCPUs (AMD EPYC).", "Our DFT code, r²SCAN single point (6 atoms, 9×9×9 k-mesh): 21 s on 4 vCPUs (Intel Xeon).", "Together these used 3.6 vCPU-minutes."]}}